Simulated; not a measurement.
{"formula": "Rb3CuCd2Cl9", "space_group": "C2/m", "property": "electric field gradients and quadrupole couplings", "method": {"name": "r²SCAN+U+rVV10 (U = 3 eV on Cu)", "program": "dft", "known_error": "In our tests on 74 crystals, none a known magnet or with a U, 83 quadrupole couplings lay typically 10% from the measured ones, but small ones can be far off, and in four salts with nearly degenerate d orbitals Fe's Mössbauer splittings were mostly 1.6 to 3 times too large."}, "notes": ["The gradients are for atoms at rest. Vzz is the tensor's principal value of largest size. A coupling is the size of eQVzz/h, for the isotope's tabulated quadrupole moment Q (Stone, IAEA, INDC(NDS)-0833, 2021). A site's number counts its element's sites in the structure's order.", "The gradients are those of the magnetic state, whose order, uneven filling of the orbitals or slight distortion can give a site a gradient or an asymmetry that the structure's symmetry forbids. Where it makes a site's atoms differ, the largest is given. An NQR line leaves out the hyperfine field of that order, which would split it.", "The remaining notes are on the crystal's structure and ground state.", "In our tests on five chlorides and bromides, the gap in r²SCAN with a U was up to 1.5 eV too narrow.", "r²SCAN+U+rVV10 can choose the wrong magnetic order, or give one to a crystal that really has none.", "With a U, an order of the d orbitals can distort a crystal far more than it really does."], "caution": "The crystal's structure or ground state is in some doubt; see the notes after the results.", "values": {"sites": {"Rb1": {"Vzz_1e21_V_per_m2": 1.84, "asymmetry": 0.75, "isotope": "87Rb", "quadrupole_coupling_size_MHz": 5.93, "highest_NQR_line_MHz": 3.23}, "Rb2": {"Vzz_1e21_V_per_m2": -1.55, "asymmetry": 0.78, "isotope": "87Rb", "quadrupole_coupling_size_MHz": 4.99, "highest_NQR_line_MHz": 2.74}, "Cu": {"Vzz_1e21_V_per_m2": -17.0, "asymmetry": 0.01, "Vzz_axis": "at 89° to its shortest bond (to Cl)", "isotope": "63Cu", "quadrupole_coupling_size_MHz": 90.5, "highest_NQR_line_MHz": 45.2}, "Cd": {"Vzz_1e21_V_per_m2": -5.08, "asymmetry": 0.17}, "Cl1": {"Vzz_1e21_V_per_m2": 12.9, "asymmetry": 0.02, "isotope": "35Cl", "quadrupole_coupling_size_MHz": 25.4, "highest_NQR_line_MHz": 12.7}, "Cl2": {"Vzz_1e21_V_per_m2": 11.8, "asymmetry": 0.04, "isotope": "35Cl", "quadrupole_coupling_size_MHz": 23.4, "highest_NQR_line_MHz": 11.7}, "Cl3": {"Vzz_1e21_V_per_m2": 11.1, "asymmetry": 0.03, "isotope": "35Cl", "quadrupole_coupling_size_MHz": 21.9, "highest_NQR_line_MHz": 11.0}, "Cl4": {"Vzz_1e21_V_per_m2": 16.7, "asymmetry": 0.08, "isotope": "35Cl", "quadrupole_coupling_size_MHz": 32.9, "highest_NQR_line_MHz": 16.5}}}, "structure": {"cell": {"a": 12.649, "b": 7.077, "c": 8.775, "beta": 91.4}, "sites": [["Rb", "2a", 0, 0, 0], ["Rb", "4i", 0.3295, 0, 0.677], ["Cu", "2c", 0, 0, 0.5], ["Cd", "4i", 0.338, 0, 0.1785], ["Cl", "2b", 0, 0.5, 0], ["Cl", "4e", 0.25, 0.25, 0], ["Cl", "4i", 0.1884, 0, 0.3593], ["Cl", "8j", 0.0592, 0.2317, 0.6686]], "relaxed_in": "r²SCAN+U+rVV10 (U = 3 eV on Cu)", "starting_structure": "a calculated one from the Alexandria database"}, "ground_state": {"method": "r²SCAN+U+rVV10", "program": "dft", "energy_above_hull_meV_per_atom": 28, "magnetic_order": "antiferromagnetic"}, "notes_on_the_results": {"notes": ["By Löwdin's projections, Cu's d orbitals hold 9.41 electrons, and dxy + dx²−y² − (dxz + dyz)/2 − dz² is −0.54, with z along the axis of Vzz. These counts move charge from anions to cations, so they compare only between sites with like neighbours, and to about 0.03 electron. A positive imbalance makes Vzz more positive, but uneven p orbitals, which aren't counted, often outweigh it.", "The remaining notes are on the crystal's structure and ground state.", "The crystal's relaxation began in space group P-3m1 with 15 atoms in the primitive cell, and didn't keep that symmetry.", "The electrons with a U may settle in several states, and this is the lowest that a search found in this cell."]}, "run_times": {"this_property": ["r²SCAN+U+rVV10 single point with electric field gradients (30 atoms, 72 k-points, spin-polarised): 2.2 min on 16 vCPUs (Intel Xeon).", "r²SCAN+U+rVV10 single point (30 atoms, 72 k-points, spin-polarised): 2.3 min on 16 vCPUs (Intel Xeon).", "Together these used 73 vCPU-minutes."]}}